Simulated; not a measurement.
{"formula": "Ba(NH3)2Se2", "space_group": "P-1", "property": "electric field gradients and quadrupole couplings", "method": {"name": "r²SCAN+rVV10", "program": "dft", "known_error": "In our tests on 74 crystals, 83 quadrupole couplings of various elements lay typically 10% from the measured ones, and within 25% four times in five, though small ones can be far off."}, "notes": ["The gradients are for atoms at rest. Vzz is the tensor's principal value of largest size. A coupling is the size of eQVzz/h, for the isotope's tabulated quadrupole moment Q (Stone, IAEA, INDC(NDS)-0833, 2021). A site's number counts its element's sites in the structure's order.", "Our tests had no ²H, and no ¹⁴N in a molecule. Where water or a CH₃, NH₃ or NH₄ group turns, a measured coupling is an average, and can be far smaller.", "The remaining notes are on the crystal's structure and ground state.", "The gap in r²SCAN+rVV10 is typically 20 to 30% too narrow, by our tests."], "caution": "The crystal's structure or ground state is in some doubt; see the notes after the results.", "structure": {"cell": {"a": 4.568, "b": 4.553, "c": 7.868, "alpha": 81.77, "beta": 74.03, "gamma": 90.12}, "sites": [["Ba", "1a", 0, 0, 0], ["N", "2i", 0.2072, 0.1844, 0.6016], ["H", "2i", 0.0933, 0.3745, 0.6208], ["H", "2i", 0.1927, 0.132, 0.4827], ["H", "2i", 0.4298, 0.2386, 0.5862], ["Se", "2i", 0.435, 0.4387, 0.1587]], "relaxed_in": "r²SCAN+rVV10", "starting_structure": "a calculated one from the Alexandria database"}, "values": {"sites": {"Ba": {"Vzz_1e21_V_per_m2": -8.96, "asymmetry": 0.14, "isotope": "137Ba", "quadrupole_coupling_size_MHz": 51.1, "highest_NQR_line_MHz": 25.6}, "N": {"Vzz_1e21_V_per_m2": -7.38, "asymmetry": 0.01, "Vzz_axis": "at 68° to the line to its nearest atom, an H", "isotope": "14N", "quadrupole_coupling_size_MHz": 3.65, "highest_NQR_line_MHz": 2.74}, "H1": {"Vzz_1e21_V_per_m2": 3.54, "asymmetry": 0.12, "isotope": "2H", "quadrupole_coupling_size_MHz": 0.245, "highest_NQR_line_MHz": 0.191}, "H2": {"Vzz_1e21_V_per_m2": 3.59, "asymmetry": 0.11, "isotope": "2H", "quadrupole_coupling_size_MHz": 0.248, "highest_NQR_line_MHz": 0.193}, "H3": {"Vzz_1e21_V_per_m2": 3.68, "asymmetry": 0.11, "isotope": "2H", "quadrupole_coupling_size_MHz": 0.254, "highest_NQR_line_MHz": 0.198}, "Se": {"Vzz_1e21_V_per_m2": 59.1, "asymmetry": 0.0}}}, "ground_state": {"method": "r²SCAN+rVV10", "program": "dft", "energy_above_hull_meV_per_atom": 10, "magnetic_order": "none"}, "notes_on_the_results": {"notes": ["By Löwdin's projections, N's p orbital along the axis of Vzz holds 1.74 electrons, and the two across it 1.31 each on average. These counts move charge from anions to cations, so they compare only between sites with like neighbours, and to about 0.03 electron. In our tests such counts followed large changes of a gradient, but not always those of about 10%.", "The remaining notes are on the crystal's structure and ground state.", "The crystal's relaxation moved far from the starting structure."]}, "run_times": {"this_property": ["r²SCAN+rVV10 single point with electric field gradients (11 atoms, 280 k-points): 7 s on 16 vCPUs (Intel Xeon).", "r²SCAN+rVV10 single point (11 atoms, 280 k-points): 16 s on 16 vCPUs (Intel Xeon).", "Together these used 6.1 vCPU-minutes."]}}